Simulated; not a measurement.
{"formula": "NaAgRuBr6", "space_group": "P-31c", "property": "Mössbauer parameters", "of": {"nucleus": "99Ru"}, "method": {"name": "r²SCAN+rVV10", "program": "dft", "known_error": "In our tests its isomer shifts missed 11 measured ones by 0.06 mm/s on average, of a range of 1.9."}, "notes": ["The parameters are for atoms at rest. Velocities are for the γ ray of 89.4 keV. The coupling is eQVzz, for the excited level's tabulated quadrupole moment Q of +231 mb (Stone, IAEA, INDC(NDS)-0833, 2021).", "The hyperfine field rests on the calculated magnetic order, leaves out its orbital and dipolar parts, which can be as large, and isn't given as a value. In our tests on two oxides, with parallel spins, it was 0.9 and 2.9 times the measured one.", "The isomer shift is against Ru metal, from the density at the nucleus by a straight line that is fitted to the measured shifts of 11 sites. Four of those are complex ions, which we calculated in salts of our own choice. We haven't compared this nucleus's calculated couplings with measured ones.", "The gradients are those of the magnetic state, whose order, uneven filling of the orbitals or slight distortion can give a site a gradient or an asymmetry that the structure's symmetry forbids.", "The gradient at Ru depends on how its open d shell is filled, which spin–orbit coupling, left out here, can change. In our tests on four salts of Fe with nearly degenerate d orbitals, the splittings were mostly 1.6 to 3 times too large.", "The remaining notes are on the crystal's structure and ground state.", "Without a U, the gap in r²SCAN+rVV10 of a compound with moments on an open d shell can be several times too narrow.", "r²SCAN+rVV10 can choose the wrong magnetic order, or give one to a crystal that really has none."], "caution": "The crystal's structure or ground state is in some doubt; see the notes after the results.", "values": {"sites": {"Ru": {"isomer_shift_mm_per_s": -0.53, "quadrupole_coupling_mm_per_s": 1.39, "Vzz_1e21_V_per_m2": 18.0, "asymmetry": 0.08, "Vzz_axis": "at 40° to its shortest bond (to Br)", "contact_hyperfine_field_T": null}}}, "structure": {"cell": {"a": 6.848, "c": 11.809}, "sites": [["Na", "2c", "1/3", "2/3", 0.25], ["Ag", "2b", 0, 0, 0], ["Ru", "2d", "2/3", "1/3", 0.25], ["Br", "12i", 0.0385, 0.3687, 0.6261]], "relaxed_in": "r²SCAN+rVV10", "starting_structure": "a calculated one from the Alexandria database"}, "ground_state": {"method": "r²SCAN+rVV10", "program": "dft", "energy_above_hull_meV_per_atom": 31, "magnetic_order": "antiferromagnetic"}, "notes_on_the_results": {"notes": ["At Ru the calculation gives a contact hyperfine field of size 29.9 T.", "By Löwdin's projections, Ru's d orbitals hold 6.74 electrons, and dxy + dx²−y² − (dxz + dyz)/2 − dz² is +0.53, with z along the axis of Vzz. These counts move charge from anions to cations, so they compare only between sites with like neighbours, and to about 0.03 electron. A positive imbalance makes Vzz more positive, but uneven p orbitals, which aren't counted, often outweigh it.", "The remaining notes are on the crystal's structure and ground state.", "A distortion to a lower symmetry shifts atoms by up to 0.02 Å, which is averaged out in the structure that is given.", "The ground state leaves out spin–orbit coupling, which is strong on Ru, and can change or remove the moments, and with them the order and any gap."]}, "run_times": {"this_property": ["r²SCAN+rVV10 single point with electric field gradients (36 atoms, 48 k-points, spin-polarised): 2.6 min on 16 vCPUs (Intel Xeon).", "r²SCAN+rVV10 single point (36 atoms, 48 k-points, spin-polarised): 3.3 min on 16 vCPUs (Intel Xeon).", "Together these used 95 vCPU-minutes."]}}